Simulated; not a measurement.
{"formula": "Sr2NiAsN", "space_group": "P4/mmm", "property": "plasma frequency and Fermi velocity", "method": {"name": "r²SCAN", "program": "The DFT code and BoltzTraP2 26.3.1", "known_error": "In our tests on 28 metals, its plasma frequencies missed the measured ones by 13% in the median and were mostly too high, most of all in the magnets Fe and FeSn, at 1.7 and 2.6 times the measured."}, "notes": ["BoltzTraP2 interpolated the bands from 195 irreducible k-points. The sums over the Fermi surface are at 300 K, without spin–orbit coupling. The plasma frequency is Drude's, unscreened. All electrons are taken to have one mean free path λ, which isn't calculated. Correlations that make electrons heavier are left out."], "caution": "Some of these results are doubtful; see the notes after them.", "structure": {"cell": {"a": 5.475, "c": 3.505}, "sites": [["Sr", "2e", 0, 0.5, 0.5], ["Ni", "1a", 0, 0, 0], ["As", "1c", 0.5, 0.5, 0], ["N", "1b", 0, 0, 0.5]], "relaxed_in": "r²SCAN", "starting_structure": "a calculated one from the Alexandria database"}, "values": {"plasma_frequency_eV": 4.33, "rms_fermi_velocity_1e5_m_per_s": 6.65, "resistivity_times_mean_free_path_1e-16_ohm_m2": 18.3, "lowest_plasma_frequency_eV": 1.1, "highest_plasma_frequency_eV": 7.33, "resistivity_times_mean_free_path_along_best_axis_1e-16_ohm_m2": 6.5, "resistivity_times_mean_free_path_along_worst_axis_1e-16_ohm_m2": 205}, "ground_state": {"method": "r²SCAN", "program": "dft", "energy_above_hull_meV_per_atom": 52, "magnetic_order": "none"}, "notes_on_the_results": {"notes": ["The plasma frequency is 1.10 eV in the ab plane and 7.33 along c, with a root mean square of 4.33. On their own k-mesh, these sums have 0.34 states per eV and atom at the Fermi level.", "The resistivity times λ is 205 × 10⁻¹⁶ Ω m² in the ab plane and 6.50 along c, with a harmonic mean of 18.3.", "Its free electrons move almost only along one direction. Such a metal often opens a gap by a Peierls distortion, which needs a larger cell or less symmetry than the relaxation allows."]}, "run_times": {"this_property": ["r²SCAN single point with band energies, 3 runs (5 atoms, 400 k-points): from 12 s (bands at 80 k-points) to 17 s (bands at 320 k-points) on 4 vCPUs (AMD EPYC), summing to 42 s.", "BoltzTraP2, band interpolation and Boltzmann transport, 2 runs (5 atoms, 3 bands): 5 s (80 irreducible k-points) and 5 s (195 irreducible k-points) on 4 vCPUs (AMD EPYC).", "Together these used 3.5 vCPU-minutes."]}}